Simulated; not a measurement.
{"formula": "Ba3NbAs3O", "space_group": "Pnma", "property": "refractive index and optical absorption", "method": {"name": "r²SCAN+rVV10 by independent particles, moved to HSE06's gap, without excitons, local fields, phonons or spin–orbit coupling", "program": "dft", "known_error": "In our tests on 54 crystals with direct gaps over 1.2 eV, it missed the refractive index measured below the gap by 3% on average, while Abbe numbers were about a quarter too high, and absorption near the edge was often only half the measured."}, "notes": ["The onsets share the error of HSE06's gap. In our tests on 150 semiconductors to which it gave 1 to 4 eV, HSE06 missed the measured gap by 0.3 eV on average, and was up to about 1 eV too narrow in ionic ones.", "Coordinates of k are in the reciprocal axes of the conventional cell.", "The remaining notes are on the crystal's structure and ground state.", "The gap in r²SCAN+rVV10 is typically 20 to 30% too narrow, by our tests."], "values": {"refractive_index_at_long_wavelengths": 2.76, "electronic_permittivity": 7.63, "refractive_index_at_589_nm": 3.59, "refractive_index_at_589_nm_by_polarisation": {"along a": 3.04, "along b": 3.99, "along c": 3.7}, "birefringence_at_long_wavelengths": 0.413, "birefringence_at_589_nm": 0.952, "abbe_number": null, "onset_of_direct_absorption_at_1_per_μm_eV": 1.78, "onset_above_band_gap_eV": 0.18, "onset_of_direct_absorption_at_10_per_μm_eV": 1.99, "direct_absorption_at_589_nm_per_μm": 18, "efficiency_of_an_ideal_solar_cell_0.5_μm_thick_by_direct_absorption_percent": 24.9}, "structure": {"cell": {"a": 6.746, "b": 11.124, "c": 13.497}, "sites": [["Ba", "4c", 0.2232, 0.25, 0.1265], ["Ba", "8d", 0.2438, 0.5461, 0.3683], ["Nb", "4c", 0.1607, 0.25, 0.5454], ["As", "4c", 0.2241, 0.25, 0.3659], ["As", "8d", 0.2361, 0.5553, 0.117], ["O", "4c", 0.3838, 0.25, 0.9463]], "relaxed_in": "r²SCAN+rVV10", "starting_structure": "a calculated one from the Materials Project"}, "ground_state": {"method": "r²SCAN+rVV10", "program": "dft", "energy_above_hull_meV_per_atom": 0, "magnetic_order": "none"}, "notes_on_the_results": {"notes": ["Every transition is moved up by 0.31 eV, which makes the least direct gap 1.65 eV, as in HSE06. The band gap in HSE06 is 1.60 eV, and without phonons nothing is absorbed between the two.", "The transition across r²SCAN+rVV10's least direct gap, at a point near k = (0, 0.3, 0.06), is weak: its Kane energy 2|p|²/m is 0.04 eV, as a mean over polarisations (0.00 along a, 0.11 along b and 0.02 along c). The first transition at that point whose mean Kane energy is 1 eV or more lies 0.37 eV higher.", "Some polarisation reaches 1 per μm at 1.73 eV, and at 1.92 eV all of them do, a spread of 0.19 eV. By axis, it is first reached at 1.92 eV along a, 1.84 eV along b and 1.73 eV along c.", "Up to 9 eV, the mean ε₂, smoothed, has peaks of 7.5 at 2.4 eV and 8.8 at 4.0 eV.", "Light of 589 nm lies above the direct gap, so the index there is the real part of a complex one, which we haven't tested and which can change fast with the wavelength. The mean index doesn't rise from 656 nm to 486, where it is 3.61 and 2.94, so it has no Abbe number.", "Sunlight (AM1.5G) offers 25.5 mA/cm² above the band gap of 1.60 eV, of which a film 500 nm thick on a mirror, with no reflection at its front, absorbs 20.9 by direct transitions. With only the radiative loss of a perfect absorber with that gap, a film's efficiency would be 24.9%."]}, "run_times": {"this_property": ["HSE06 single point with band energies (32 atoms, 4 k-points, bands at 8 k-points): 68 s on 32 vCPUs (AMD EPYC).", "r²SCAN+rVV10 single point with independent-particle optics, 2 runs (32 atoms, 24 k-points): 61 s (1 k-point for the optics, 131 empty bands) and 23 min (255 empty bands) on 16 vCPUs (AMD EPYC).", "Together these used 7.1 vCPU-hours."]}}